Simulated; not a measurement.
{"property": "adsorption energy", "adsorbate": "CoCl2(tmeda)", "adsorbate_name": "dichloro(tetramethylethylenediamine)cobalt", "adsorbate_formula": "C6H16Cl2CoN2", "surface": "α-cristobalite SiO₂(101) with 4.9 single silanols per nm²", "series": ["Adsorption of compounds of Co on α-cristobalite SiO₂(101) with 4.9 single silanols per nm², changing the ligands", "Adsorption of CoCl2(tmeda) on the metals, nitrides and oxides that meet in selective deposition, changing the surface"], "definition": "The energy of the slab with one adsorbate, less those of the relaxed clean slab and the free adsorbate, so that a negative one means binding. It has no zero-point, thermal or spin–orbit term.", "method": "Plane-wave PAW DFT, with a dipole correction and Gaussian smearing of 0.01 eV, extrapolated to none. r²SCAN+rVV10 relaxed the slabs at a cutoff of 570 eV with the Γ point. rev-vdW-DF2, RPBE-D3, HSE06-D3 and ωB97M-V are self-consistent single points on those structures, at 510 eV (570 for ωB97M-V). D3 is the dftd3 library's, with zero damping for RPBE and Becke–Johnson damping for HSE06. The free adsorbate is in a box, at Γ, relaxed from a conformer that the learned potential OrbMol chose. The DFT code's cutoffs are the middle of a smooth edge, and its single points have its search for lower electronic states. Its runs with the adsorbate are spin-polarised, with the total moment held.", "slab": "The slab was cut from the bulk crystal, with two sheets of tetrahedra. Its lowest layers are held at the bulk's places, and their cut bonds are capped with H. Its top was annealed with the learned potential PET-MAD-S 1.6, and r²SCAN+rVV10 then chose among several forms. Its cell has 64 O, 32 Si and 16 H, and one adsorbate on one side, which is 0.61 per nm².", "search": "The learned potential PET-MAD with D3 and another learned potential proposed poses from 240 starts and 48 further moves. DFT took a few steps in 10 trials, and went on to relax 4. The search was for the whole molecule, and didn't look for its reactions, whose products may lie much lower. Starts were put in contact, so a barrier may lie between the gas and a structure here.", "known_errors": "Against 14 measured energies of small molecules on hydroxylated silica, r²SCAN+rVV10 failed our check. It missed them by 0.51 eV on average (95% of their mean), mostly binding too strongly, and changes between like cases by 0.30 eV (326%). The other methods' errors in the energies were 83% in rev-vdW-DF2, 78% in RPBE-D3, 101% in HSE06-D3 and 93% in ωB97M-V. All but one of those cases set a powder against the best site of a small patch of glass, which has deep hollows and strained Si. They leave out additions across a Si–O bond, by a rule made after the first results. On quartz, the one crystal, r²SCAN+rVV10's error was 5%. None of those adsorbates had Cl or Co. In 76 adsorptions of molecules on silicon and, less often, its oxide and nitride, mostly weak ones, the mean differences from our values corrected to CCSD(T) were 8% (0.05 eV) for r²SCAN+rVV10, 10% for rev-vdW-DF2, 12% for ωB97M-V, 15% for RPBE-D3 and 17% for HSE06-D3. In 70 random cases, two searches that were at least as thorough as this one differed by over 0.05 eV in five (by up to 1.2 eV, or about 50%), and in a sixth only one of them found a minimum with the molecule whole. So a lower structure is missed in a few per cent or more. In 25 cases, 1.3 to 2 times the area moved the energy by 0.02 eV on average (1%), and 0.19 at most. In 27 cases on nine crystalline faces, a slab half as thick again moved it by 0.01 eV on average (1%) and 0.08 at most, but on rutile TiO₂(110) the thickness moved it by up to 0.3 eV (12%).", "notes": ["Relaxed again without the slab, the molecule ended 0.04 eV below its first form in r²SCAN+rVV10, and the energies count from that lower one, which needn't be the lower in the other functionals."], "adsorption_energy_eV": {"r²SCAN+rVV10": -1.29, "rev-vdW-DF2": -1.18, "RPBE-D3": -1.15, "HSE06-D3": -1.37, "ωB97M-V": -1.29}, "agreement": "The 5 functionals agree on the sign. They span 0.22 eV, or 17% of r²SCAN+rVV10's value.", "log10_of_the_desorption_rate_per_s": {"about": "Only an estimate, which takes the binding energy for the barrier. Its prefactor of 1e16 per second is assumed, and could be off by two or three powers of ten. Each 0.1 eV of error in the energy is about another, and r²SCAN+rVV10 mostly binds too strongly, so the true rate is probably higher, and may lie outside the range. A reaction may come first.", "150 °C": {"r²SCAN+rVV10": 1, "range_over_the_functionals": [0, 2]}, "300 °C": {"r²SCAN+rVV10": 5, "range_over_the_functionals": [4, 6]}}, "in_r²SCAN+rVV10": {"geometry": {"about": "A bond here is a distance within 0.4 Å of the sum of two covalent radii, or 0.3 Å with H.", "binding": "No atom of it is within bonding distance of the surface. It accepts 3 hydrogen bonds.", "hydrogen_bonds_ang": [{"surface O–H···Cl": 2.1}, {"surface O–H···Cl": 2.28}, {"surface O–H···Cl": 2.34}], "height_of_its_lowest_C_over_the_outermost_O_ang": 1.5, "its_most_changed_bonds_free_and_adsorbed_ang": {"Co–Cl": [[2.186, 2.284], [2.181, 2.171]], "Co–N": [[2.106, 2.08], [2.108, 2.09]], "C–N": [[1.48, 1.49], [1.479, 1.488], [1.473, 1.478], [1.472, 1.476]]}, "largest_move_in_the_slab_but_for_H_ang": {"O": 0.43}, "shortest_distance_to_its_periodic_images_ang": 7.08}, "parts_of_the_energy_eV": {"straining_the_slab": 0.48, "straining_the_adsorbate": 0.17, "joining_the_two_in_those_shapes": -1.94}, "rVV10's_term_within_the_whole_eV": -0.44, "bader_charges_e": {"net_on_the_adsorbate's_atoms": 0.09, "at_its_closest_bonds_before_and_after": {"surface H (which had bonds to 1 O)": [0.62, 0.63], "adsorbate Cl (which had bonds to 1 Co)": [-0.69, -0.69]}}, "dipole_of_the_free_adsorbate_debye": 8.6, "shift_of_the_vacuum_level_on_adsorption_eV": 0.07, "moments_muB": {"free_adsorbate": 3.0, "clean_slab": 0.0, "slab_with_the_adsorbate": 3.0, "of_which_on_the_adsorbate_by_hirshfeld": 2.96}, "other_relaxed_structures": [{"binding": "Its Co is near enough to the surface's O for a long or partial bond. It accepts 4 hydrogen bonds.", "closest_bonds": ["adsorbate Co (which had bonds to 2 Cl and 2 N) to surface O (which had bonds to 1 H and 1 Si), 2.52 Å"], "energy_from_the_same_zero_eV": -1.28}, {"binding": "Its Co is bonded to 1 O of the surface. It accepts 3 hydrogen bonds.", "closest_bonds": ["adsorbate Co (which had bonds to 2 Cl and 2 N) to surface O (which had bonds to 1 H and 1 Si), 2.16 Å"], "energy_from_the_same_zero_eV": -1.14}], "structure": {"about": "In Å, from the slab's nearest atom, with z along the outward normal.", "cell_ang": [[12.857, 0.0, 0.0], [-2.052, 12.692, 0.0], [0.0, 0.0, 29.0]], "adsorbate": ["Co -0.62 -0.48 2.99", "Cl -0.56 0.04 5.09", "Cl 0.73 0.88 1.76", "C 0.34 -3.14 3.88", "N -0.27 -2.52 2.68", "C 0.61 -2.77 1.53", "C -1.62 -3.09 2.44", "C -2.50 -2.12 1.67", "N -2.58 -0.82 2.37", "C -3.15 0.21 1.47", "C -3.46 -0.92 3.56", "H -0.27 -2.91 4.76", "H 0.43 -4.22 3.75", "H 1.33 -2.71 4.04", "H 1.57 -2.28 1.69", "H 0.16 -2.37 0.62", "H 0.78 -3.85 1.39", "H -1.54 -4.04 1.90", "H -2.07 -3.31 3.41", "H -3.50 -2.55 1.52", "H -2.07 -1.93 0.68", "H -3.19 1.16 2.01", "H -2.51 0.32 0.60", "H -4.16 -0.06 1.16", "H -4.46 -1.23 3.26", "H -3.49 0.04 4.06", "H -3.05 -1.64 4.27"], "nearest_atoms_of_the_slab": ["H 0.00 0.00 0.00", "O -0.70 -0.44 -0.52", "H 2.56 0.15 0.61", "H -0.29 2.58 0.49", "H 3.20 -2.60 -0.29", "O 0.29 -2.42 -2.00", "H -3.05 2.80 -0.14", "O -3.39 0.75 -2.05", "O -5.91 -3.16 0.05", "O 3.30 -3.55 -0.40", "O -4.53 -1.57 -1.43", "Si -0.59 -1.06 -2.00", "O -3.97 2.78 -0.44", "O 3.11 -0.25 -0.09", "O -2.09 -1.49 -2.42", "O -2.44 -6.42 -0.04", "O -0.87 3.16 -0.02", "O -0.85 -4.76 -1.42", "Si -3.55 -0.81 -2.46", "Si 0.17 -3.98 -2.41", "Si -4.22 2.12 -1.91", "H -6.60 -3.80 0.22", "Si -5.81 -2.56 -1.45", "H -2.13 -7.31 0.11", "O 1.96 1.41 -1.84", "O 1.64 -4.61 -2.27", "Si -2.13 -5.75 -1.49"]}}, "orbital_levels_from_the_vacuum_eV": {"about": "A thin slab's edges differ from a thick crystal's, and may be those of either face. An empty level within 1.2 eV of the vacuum is left out.", "r²SCAN+rVV10": {"clean_slab_over_the_whole_zone": {"highest_filled": -8.31, "lowest_empty": -1.59}, "free_adsorbate": {"highest_filled": -4.64, "lowest_empty": -2.86}, "with_the_adsorbate_on_the_mesh": {"highest_filled": -5.67, "lowest_empty": -3.54, "shares_of_those_on_the_adsorbate": [0.99, 0.98]}}, "HSE06": {"clean_slab_over_the_whole_zone": {"highest_filled": -9.17, "lowest_empty": -1.4}, "free_adsorbate": {"highest_filled": -6.02, "lowest_empty": -1.68}, "with_the_adsorbate_on_the_mesh": {"highest_filled": -7.03, "lowest_empty": -2.37, "shares_of_those_on_the_adsorbate": [0.99, 0.98]}}}, "runs_below": "They are those on the slab with its adsorbate, and any that ran out of memory. The references' had like inputs, and are left out with their warnings. The first steps were stopped after six on purpose, which the DFT code can call a failure.", "run_times": ["relaxations with a learned potential, and not DFT (139 atoms): 46 s on one shared H100.", "search for poses with the learned potential PET-MAD-S 1.6.0 and D3 (139 atoms): 2,341 s on 16 vCPUs (Intel Xeon).", "r²SCAN+rVV10 first steps from several poses in the DFT code, 3 runs (139 atoms): 723 to 2,154 s each on 8 vCPUs (AMD EPYC, Intel Xeon).", "r²SCAN+rVV10 relaxation, 4 runs (139 atoms): 106 to 619 s each on 8 vCPUs (AMD EPYC).", "run in the DFT code that needed more memory, 3 runs: 95 to 490 s each on 8 vCPUs (AMD EPYC).", "r²SCAN+rVV10 single point, 3 runs (139 atoms): 175 to 262 s each on 16 vCPUs (AMD EPYC).", "rev-vdW-DF2 and RPBE single points (139 atoms): 251 s on 8 vCPUs (AMD EPYC).", "HSE06 single point (139 atoms): 31 s on one H200.", "ωB97M-V single point (139 atoms): 78 s on one H200."]}